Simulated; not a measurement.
{"formula": "Ni5As2", "space_group": "P6_3cm", "property": "electric field gradients and quadrupole couplings", "method": {"name": "r²SCAN", "program": "our DFT code", "known_error": "In our tests on 74 crystals, 83 quadrupole couplings of various elements lay typically 10% from the measured ones, and within 25% four times in five, though small ones can be far off."}, "notes": ["The gradients are for atoms at rest. Vzz is the tensor's principal value of largest size. A coupling is the size of eQVzz/h, for the isotope's tabulated quadrupole moment Q (Stone, IAEA, INDC(NDS)-0833, 2021). A site's number counts its element's sites in the structure's order."], "caution": "Some of these results are doubtful; see the notes after them.", "structure": {"cell": {"a": 6.743, "c": 12.443}, "sites": [["Ni", "2a", 0, 0, 0], ["Ni", "4b", "1/3", "2/3", 0.1466], ["Ni", "6c", 0.2485, 0, 0.1726], ["Ni", "6c", 0.3113, 0, 0.38], ["Ni", "6c", 0.3744, 0, 0.9842], ["Ni", "6c", 0.3748, 0, 0.771], ["As", "2a", 0, 0, 0.3064], ["As", "4b", "1/3", "2/3", 0.3453], ["As", "6c", 0.3306, 0, 0.5741]], "relaxed_in": "r²SCAN", "starting_structure": "a calculated one from the Materials Project"}, "values": {"sites": {"Ni1": {"Vzz_1e21_V_per_m2": -0.77, "asymmetry": 0.0, "isotope": "61Ni", "quadrupole_coupling_size_MHz": 3.02, "highest_NQR_line_MHz": 1.51}, "Ni2": {"Vzz_1e21_V_per_m2": 0.36, "asymmetry": 0.0, "isotope": "61Ni", "quadrupole_coupling_size_MHz": 1.41, "highest_NQR_line_MHz": 0.706}, "Ni3": {"Vzz_1e21_V_per_m2": -2.2, "asymmetry": 0.34, "isotope": "61Ni", "quadrupole_coupling_size_MHz": 8.6, "highest_NQR_line_MHz": 4.38}, "Ni4": {"Vzz_1e21_V_per_m2": -2.94, "asymmetry": 0.57, "isotope": "61Ni", "quadrupole_coupling_size_MHz": 11.5, "highest_NQR_line_MHz": 6.07}, "Ni5": {"Vzz_1e21_V_per_m2": -1.19, "asymmetry": 0.25, "isotope": "61Ni", "quadrupole_coupling_size_MHz": 4.64, "highest_NQR_line_MHz": 2.35}, "Ni6": {"Vzz_1e21_V_per_m2": -1.84, "asymmetry": 0.71, "isotope": "61Ni", "quadrupole_coupling_size_MHz": 7.19, "highest_NQR_line_MHz": 3.89}, "As1": {"Vzz_1e21_V_per_m2": -0.14, "asymmetry": 0.0, "Vzz_axis": "along c (towards a neighbouring Ni)", "isotope": "75As", "quadrupole_coupling_size_MHz": 1.02, "highest_NQR_line_MHz": 0.51}, "As2": {"Vzz_1e21_V_per_m2": 8.79, "asymmetry": 0.0, "Vzz_axis": "along c (towards a neighbouring Ni)", "isotope": "75As", "quadrupole_coupling_size_MHz": 66.1, "highest_NQR_line_MHz": 33.0}, "As3": {"Vzz_1e21_V_per_m2": -6.93, "asymmetry": 0.34, "Vzz_axis": "towards a neighbouring Ni", "isotope": "75As", "quadrupole_coupling_size_MHz": 52.1, "highest_NQR_line_MHz": 26.5}}}, "ground_state": {"method": "r²SCAN", "program": "our DFT code", "energy_above_hull_meV_per_atom": 3, "magnetic_order": "none"}, "notes_on_the_results": {"notes": ["By Löwdin's projections, As1's p orbital along the axis of Vzz holds 1.29 electrons, and the two across it 1.30 each on average; As2's p orbital along the axis of Vzz holds 1.23 electrons, and the two across it 1.31 each on average; As3's p orbital along the axis of Vzz holds 1.32 electrons, and the two across it 1.29 each on average. These counts move charge from anions to cations, so they compare only between sites with like neighbours, and to about 0.03 electron. In our tests an imbalance of under 0.2 electron followed the gradient poorly.", "The gradient at Ni1, Ni2, Ni3, Ni4, Ni5 and Ni6 is less sure than the known error says. In our repeats of gradients over 0.3 × 10²¹ V/m² that passed our other checks, our DFT code's and VASP's sizes differed by over a quarter at 17 of 48 sites of Ni and 12 of 44 of Ir, against 4% of all others.", "At Ni1, Ni2, Ni3, Ni4, Ni5 and Ni6, a coarser mesh of k-points may change the gradient by up to a quarter, or by 0.04 × 10²¹ V/m² where it is small.", "The remaining notes are on the crystal's structure and ground state.", "An estimate puts this formula's other structure higher. It rests on a stored DFT result in our DFT code's r²SCAN+rVV10, shifted by a fit to the scale of our DFT code's r²SCAN. Only the shift depends on a structure that a learned potential relaxed."]}, "run_times": {"this_property": ["Our DFT code, r²SCAN single point with electric field gradients, 2 runs (42 atoms): 97 s (144 k-points) and 2.3 min (320 k-points) on 16 vCPUs (AMD EPYC).", "Our DFT code, r²SCAN single point (42 atoms, 256 k-points): 3.3 min on 16 vCPUs (AMD EPYC).", "Together these used 1.9 vCPU-hours."]}}